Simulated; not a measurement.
{"formula": "La2SiO4(CO3)", "space_group": "P-1", "property": "Seebeck coefficient against doping and temperature", "of": {"carriers": "electrons"}, "method": {"name": "Boltzmann equation at a constant relaxation time, on r²SCAN's bands with spin–orbit coupling", "program": "The DFT code and BoltzTraP2 26.3.1", "known_error": "In our only tests with gaps over 1 eV in r²SCAN, on three oxides and TiCoSb, whose gaps reach 2.2 eV, it fell short of all 14 measured coefficients, typically by a third."}, "notes": ["BoltzTraP2 interpolated the bands from 151 k-points that symmetry leaves distinct, and misses further points near the edges by about 1 meV.", "Each mass is that of one parabolic band with as many electrons and the same conductivity or Seebeck coefficient.", "The values without an axis are for grains of all orientations side by side. In so low a symmetry the axes are the conductivity's principal ones, which are found anew at each doping and temperature.", "While one sign of carrier conducts, the coefficient depends on how the relaxation time changes with energy, and not on its length. The second set of values has scattering in proportion to the density of states, which in doped crystals missed measurements by more, nearly always falling short, and sometimes had the wrong sign.", "Doping only moves the Fermi level in the static crystal's bands, which is crude at 10²¹ per cm³. Phonon drag and polarons are left out, and whether the crystal can be so doped or so heated isn't calculated.", "The remaining notes are on the crystal's structure and ground state.", "The gap in r²SCAN is typically 20 to 30% too narrow, by our tests."], "caution": "Some of these results are doubtful; see the notes after them.", "values": {"net_doping_per_cm3": [1e+18, 1e+19, 1e+20, 1e+21], "seebeck_coefficient_microvolt_per_K": {"300 K": [-743, -545, -346, -147], "600 K": [-804, -605, -407, -209], "900 K": [-844, -646, -447, -249]}, "seebeck_coefficient_with_scattering_by_density_of_states_microvolt_per_K": {"300 K": [-713, -514, -316, -124], "600 K": [-786, -588, -390, -193], "900 K": [-826, -628, -429, -231]}, "seebeck_coefficient_by_axis_microvolt_per_K": {"best conducting": {"300 K": [-734, -536, -337, -135], "600 K": [-777, -579, -380, -179], "900 K": [-821, -622, -425, -239]}, "second": {"300 K": [-741, -543, -344, -142], "600 K": [-801, -602, -407, -257], "900 K": [-871, -672, -473, -260]}, "third": {"300 K": [-769, -571, -373, -181], "600 K": [-849, -650, -449, -205], "900 K": [-844, -646, -447, -250]}}, "conductivity_over_relaxation_time_1e18_per_ohm_m_s": {"300 K": [0.0014, 0.014, 0.14, 1.1], "600 K": [0.00072, 0.0072, 0.071, 0.64], "900 K": [0.00045, 0.0045, 0.045, 0.41]}, "conductivity_over_relaxation_time_by_axis_1e18_per_ohm_m_s": {"best conducting": {"300 K": [0.0021, 0.021, 0.21, 1.7], "600 K": [0.00096, 0.0095, 0.094, 0.82], "900 K": [0.00053, 0.0053, 0.052, 0.48]}, "second": {"300 K": [0.0012, 0.012, 0.12, 0.97], "600 K": [0.0006, 0.006, 0.059, 0.56], "900 K": [0.00045, 0.0045, 0.045, 0.42]}, "third": {"300 K": [0.00084, 0.0084, 0.083, 0.72], "600 K": [0.00059, 0.0059, 0.059, 0.53], "900 K": [0.00037, 0.0037, 0.037, 0.34]}}, "fermi_level_above_the_conduction_band_bottom_eV": {"300 K": [-0.18, -0.12, -0.06, 0.0], "600 K": [-0.41, -0.29, -0.17, -0.05], "900 K": [-0.67, -0.49, -0.31, -0.12]}, "conductivity_mass_in_electron_masses": {"300 K": [20, 20, 21, 25], "600 K": [39, 39, 40, 44], "900 K": [63, 63, 63, 68]}, "seebeck_mass_in_electron_masses": {"300 K": [6.9, 6.9, 6.8, 5.9], "600 K": [5.5, 5.5, 5.5, 5.2], "900 K": [5.0, 5.0, 5.0, 4.8]}, "highest_power_factor_over_relaxation_time_1e10_W_per_m_K2_s": {"300 K": 2.7, "600 K": 2.8, "900 K": 2.6}, "doping_at_that_power_factor_per_cm3": {"300 K": 6e+20, "600 K": 1e+21, "900 K": 1e+21}, "seebeck_coefficient_at_that_power_factor_microvolt_per_K": {"300 K": -197, "600 K": -209, "900 K": -249}, "gap_of_these_bands_eV": 4.86}, "structure": {"cell": {"a": 6.751, "b": 6.759, "c": 7.028, "alpha": 94.42, "beta": 117.38, "gamma": 90.76}, "sites": [["La", "2i", 0.2177, 0.361, 0.2888], ["La", "2i", 0.2496, 0.0956, 0.7886], ["Si", "2i", 0.2471, 0.8502, 0.2711], ["C", "2i", 0.3155, 0.5969, 0.7666], ["O", "2i", 0.0141, 0.723, 0.1013], ["O", "2i", 0.1628, 0.0181, 0.3987], ["O", "2i", 0.1735, 0.7255, 0.7531], ["O", "2i", 0.2407, 0.4244, 0.6617], ["O", "2i", 0.3647, 0.9706, 0.1539], ["O", "2i", 0.4036, 0.6916, 0.4278], ["O", "2i", 0.475, 0.3613, 0.1201]], "relaxed_in": "r²SCAN", "starting_structure": "a guess, made by putting other elements into another crystal's structure, and relaxing or resizing it with learned potentials"}, "ground_state": {"method": "r²SCAN", "program": "dft", "energy_above_hull_meV_per_atom": 0, "magnetic_order": "none"}, "notes_on_the_results": {"notes": ["The electrons are so heavy that they may hop rather than move in bands, which the calculation assumes.", "The bands have a gap of 4.86 eV, against a gap of 4.85 eV without spin–orbit coupling. r²SCAN puts empty f bands too low and filled ones too high, so these results would be unreliable if the narrow f bands of La lay near a band edge, which this calculation doesn't tell.", "Within 0.3 eV of their bottom, the conduction bands have minima at the zone-boundary point k = (0, 0.5, 0) (one valley), at the zone-boundary point k = (0, 0.5, −0.5) (one valley, 0.10 eV higher), at the zone-boundary point k = (0, 0.5, 0) (one valley, 0.18 eV higher), at the zone-boundary point k = (0.5, −0.5, 0) (one valley, 0.19 eV higher) and further off at other points. Here k is in the reciprocal axes of the conventional cell. Valleys with a barrier of under 15 meV between them count as one.", "The highest power factor is sought among the dopings of 10¹⁷ to 10²¹ per cm³ that give the coefficient the carriers' own sign, and leave the Fermi level within 0.5 eV of the gap. At 600 and 900 K it is still rising at one of those limits."]}, "run_times": {"this_property": ["r²SCAN+SOC single point with band energies, 2 runs (22 atoms, 48 k-points): 83 s (bands at 76 k-points) and 1.7 min (bands at 115 k-points) on 16 vCPUs (Intel Xeon).", "BoltzTraP2, band interpolation and Boltzmann transport (22 atoms, 32 bands, 151 irreducible k-points): 6 s on 4 vCPUs (AMD EPYC).", "BoltzTraP2, band interpolation and search for valleys (22 atoms, 32 bands, 151 irreducible k-points): 2 s on 4 vCPUs (AMD EPYC).", "Together these used 50 vCPU-minutes."]}}